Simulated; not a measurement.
{"formula": "CuSbS2", "space_group": "Pnma", "property": "point defect", "of": {"defect": "Co on Cu's site"}, "method": {"name": "DD-RSH-CAM supercell at one k-point, with the atoms held where r²SCAN+rVV10 left them after a search in PBEsol, and corrected for its size", "program": "VASP 6.6.1, with our DFT code for the band gap and the permittivities, our DFT code for the step to the valence-band top, and pydefect 0.10.1 for the correction", "known_error": "Only four levels of V to Ni in semiconductors were checked, which were 0.5 eV from measured ones on average and up to 1.2. Any check of this hybrid's levels against measurement, here or in the notes, used r²SCAN's step from the supercell's highest filled level to the valence-band top. None was repeated with the hybrid's own step, which is used here. That step is calculated in our DFT code, and is taken to be the same in VASP."}, "notes": ["Charges from +4 to −2 were calculated, in a supercell of 64 atoms whose images lie 9.7 Å apart. There, at one mean-value k-point, away from Γ, VASP relaxed 35 defect structures with PBEsol, and then, with r²SCAN+rVV10, the best at each charge that the defect held. A relaxation stops, often at its first step in the second functional, once it is predicted to gain under 4 meV more in the first or 8 meV in the second, and that gain is counted. One that runs out of steps may have up to 50 meV left. The size correction (after Kumagai and Oba) uses a static permittivity of 15 to 38 by axis.", "Where Co has a partly filled d or f shell, its levels are less sure, since its structures and spins are r²SCAN's, and a hybrid too can misplace such a shell.", "Only the nearest neighbours are listed, so longer bonds may be left out.", "The remaining notes are on the crystal's structure and ground state.", "r²SCAN+rVV10 puts Cu's and Ag's filled d levels too high, so such a compound's gap is typically 0.6 to 1.1 eV too narrow, and can close."], "caution": "Some of these results are doubtful; see the notes after them.", "structure": {"cell": {"a": 6.045, "b": 3.772, "c": 14.41}, "sites": [["Cu", "4c", 0.2458, 0.25, 0.1736], ["Sb", "4c", 0.2738, 0.25, 0.9364], ["S", "4c", 0.1216, 0.25, 0.3224], ["S", "4c", 0.378, 0.25, 0.5986]], "relaxed_in": "r²SCAN+rVV10", "starting_structure": "a measured one from the Crystallography Open Database"}, "values": {"host_band_gap_eV": 1.78, "stable_charges": [1, 0], "transition_levels": [{"charges": "+1/0", "above_valence_band_eV": null, "below_conduction_band_eV": null}]}, "ground_state": {"method": "r²SCAN+rVV10", "program": "our DFT code", "energy_above_hull_meV_per_atom": 2, "magnetic_order": "none"}, "notes_on_the_results": {"notes": ["VASP then ran DD-RSH-CAM on five of the defect's structures and on the perfect cell, with the atoms held. Those are the states that were stable in r²SCAN or might become so, and the hybrid hasn't tested any other charge. The valence-band top is the perfect cell's highest level, moved by DD-RSH-CAM's own step from its k-point to the true top, and the gap of 1.8 eV is DD-RSH-CAM's by our DFT code. These values leave out spin–orbit coupling, which hardly changes the ground state's gap. The step from the perfect cell's highest filled level to the valence-band top is 0.07 eV, by two DD-RSH-CAM runs in our DFT code on r²SCAN+rVV10's structures: the perfect supercell at its one k-point, and the crystal's own cell on a k-mesh. Having only one k-point shifts that level, usually downwards through the exact exchange, and counting the step from it cancels that error. DD-RSH-CAM's share of exact exchange falls from 100% at short range to 8% at long range, which is the inverse of the crystal's electronic permittivity, and is half way between at 0.4 Å. In our tests DD-RSH-CAM gives Cu₂O its measured gap, but makes those of CuCl, CuBr and CuI 0.5 to 0.8 eV too wide.", "A carrier is widely spread in the hybrid. In so small a cell its exchange with itself and the size correction then make its level too deep, so that isn't settled.", "As the Fermi level rises through the gap, the defect's charge goes from +1 to 0. (+1/0) isn't settled, and came out 1.64 eV above the valence-band top and 0.14 eV below the conduction-band bottom. No negative state was found to be stable in the gap.", "Counting from the valence-band top, the study from r²SCAN+rVV10's energies, in HSE06's gap of 1.6 eV, has (+1/0) at 1.00 eV; (0/−1) at 1.55 eV; (−1/−2) at 1.58 eV. That puts (+1/0) 0.62 eV, (0/−1) 0.07 eV and (−1/−2) 0.04 eV below HSE06's conduction-band bottom.", "At a charge of +1, with three unpaired electrons and 96% of the atoms' spin on one Co, it has 4 S at 2.24 to 2.29 Å, where Cu had 4 S at 2.27 to 2.30 Å. At a charge of 0, with two unpaired electrons and 86% of the atoms' spin on one Co, it has 4 S at 2.25 to 2.28 Å, where Cu had 4 S at 2.27 to 2.30 Å.", "In DD-RSH-CAM some of the charge is in a band at a charge of −1, so that state is left out.", "At a charge of 0 a carrier has a wide orbital, which in so small a cell gains up to 0.14 eV too much by exchange with itself, so it may be bound that much less.", "The remaining notes are on the crystal's structure and ground state.", "Learned potentials relaxed some other structures of this formula and put them higher, and DFT didn't calculate them, so one may still be lower."]}, "run_times": {"this_property": ["Our DFT code, r²SCAN DFPT permittivity and Born charges with their ground state (16 atoms, 80 k-points, further k-points of its own for the field's response): 79 s on 16 vCPUs (AMD EPYC).", "Our DFT code, RPA@r²SCAN dielectric matrix at one q-point with its ground state (16 atoms, 4 k-points, 1,371 empty bands, 150 eV screening cutoff): 2.5 min on 16 vCPUs (Intel Xeon).", "Our DFT code, DD-RSH-CAM single point (16 atoms, 64 k-points): 3.9 min on 16 vCPUs (AMD EPYC).", "Our DFT code, DD-RSH-CAM's screened stand-in single point with band energies (16 atoms, 64 k-points, bands at 4 k-points): 4.3 min on 16 vCPUs (AMD EPYC).", "Our DFT code, r²SCAN single point, 2 runs (16 atoms): 13 s (30 k-points) and 25 s (120 k-points) on 4 vCPUs (Intel Xeon).", "Our DFT code, r²SCAN single point with band energies (16 atoms, 30 k-points, bands at 56 k-points): 8 s on 16 vCPUs (AMD EPYC).", "Our DFT code, r²SCAN single point with band energies, 5 runs (16 atoms): from 12 s (30 k-points, bands at 15 k-points) to 23 s (30 k-points, bands at 29 k-points) on 4 vCPUs, summing to 89 s.", "Our DFT code, HSE06 single point with band energies (16 atoms, 64 k-points, bands at 4 k-points): 4.4 min on 16 vCPUs (AMD EPYC).", "Our DFT code, r²SCAN DFPT Γ-point phonons, permittivity and Born charges with their ground state (16 atoms, 80 k-points, further k-points of its own for the field's response): 1.9 min on 16 vCPUs (AMD EPYC).", "pydefect, finite-size charge corrections, 38 runs: 2 to 4 s each on 4 vCPUs, summing to 1.8 min.", "Our DFT code, DD-RSH-CAM single point of the perfect supercell for the step to the valence-band top (64 atoms, 1 k-point): 19 s on 16 vCPUs (Intel Xeon).", "Our DFT code, DD-RSH-CAM single point with band edges for the step to the valence-band top (16 atoms, 56 k-points): 66 s on 16 vCPUs (Intel Xeon).", "Its runs, timed or not, include those on the perfect crystal, and the semilocal search for the defect's structures."]}}